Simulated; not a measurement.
{"material": "amorphous Ba₀.₅Ta₀.₅O₁.₂₇N₀.₃₂ on 4H-SiC", "family": "amorphous insulators on GaN and silicon carbide", "design": {"channel": "4H-SiC", "host": "Ba", "guest": "Ta", "share": 0.5, "nitrogen": 0.2}, "what": "one cell of amorphous Ba₀.₅Ta₀.₅O₁.₂₇N₀.₃₂", "formula": "Ba18Ta18N12O45", "method": "Quenched from the melt with the learned potential PET-MAD, which also gave the vibrations, and relaxed with its cell in r²SCAN (our DFT code). The gap with vibrations is from one snapshot, so its difference from the gap at rest is noisy. A gap is at Γ. It passes over one filled level for every 20 anions, and up to as many empty ones that are spread over fewer than ten atoms. The optical permittivity is from r²SCAN in VASP.", "check_against_measurements": {"summary": "Barriers for holes were compared with 18 photoemission values from three groups, mostly of simple oxides on GaN. A change of insulator within one group's values was 0.63 eV off, against 1.03 eV for predicting no change, but among the metal oxides alone it was hardly better than predicting no change. Barriers for electrons failed the same check (1.6 eV off, no better than no change), and oxynitrides, the interface's own dipole and the other properties are unchecked.", "properties": {"barrier for holes": {"bar": "missed, with an error in a change of 0.63 eV, where 0.5 was allowed and predicting no change gives 1.03", "least_change_taken_as_resolved": "0.65 eV"}}, "failed": {"barrier for electrons": "an error in a change of 1.63 eV, against a bar of 0.50 and 1.60 for predicting no change"}}, "known_limit": "Against 12 measured cases on GaN and SiC, ten of this method's conduction edges were within about 0.8 eV, as often high as low. MgO's was about 3 eV too low, and that of an oxide of Al and Ti 1.5 eV too high. So a change in the barrier for electrons between insulators was no better than predicting none.", "caveats": ["By our own rule, a cell is partly crystallised if its cations' strongest Bragg peak is over half a perfect crystal's. Glassy ones have 0.15 to 0.4 of it, and some lie between.", "The hybrid's gaps of these glasses can miss those of real films by about 2 eV either way. Silica's is 9.9 eV against a measured 8.9 (Afanas'ev and Stesmans, 2000), and MgO's barriers on GaN are 2.3 eV for holes and 0.1 for electrons, against a measured 1.2 and 2.8 (Supardan and colleagues, 2019)."], "quench_ps": 13.8, "partly_crystallised": false, "density_g_cm3": 5.98, "optical_permittivity_zz": 3.535, "gap_ev": {"r2scan": 3.471, "hse06": 4.298, "dielectric_dependent_pbe0": 5.295, "dielectric_dependent_pbe0_with_vibrations": 5.115}, "cations": {"Ba": {"anions_around": 5.778, "median_bond_angstrom": 2.722}, "Ta": {"anions_around": 4.611, "median_bond_angstrom": 1.905}}, "largest_force_left_ev_angstrom": 0.035, "structure_from_learned_potential": {"lattice_angstrom": [[12.226, 0.0, 0.0], [0.0, 12.226, 0.0], [0.0, 0.0, 12.226]], "sites_fractional": [["Ba", 0.7632, 0.9792, 0.6583], ["Ta", 0.7534, 0.2673, 0.5954], ["Ta", 0.7984, 0.6927, 0.5011], ["Ba", 0.5572, 0.8554, 0.3745], ["O", 0.5924, 0.4927, 0.2685], ["Ba", 0.3558, 0.485, 0.891], ["Ta", 0.5918, 0.9181, 0.9237], ["Ta", 0.6806, 0.405, 0.8647], ["O", 0.7805, 0.5085, 0.9094], ["Ba", 0.8071, 0.4715, 0.2919], ["N", 0.8032, 0.1122, 0.0717], ["O", 0.6107, 0.075, 0.9102], ["Ba", 0.2895, 0.5401, 0.2334], ["Ta", 0.9404, 0.2209, 0.7809], ["N", 0.7036, 0.3471, 0.7222], ["N", 0.4078, 0.9067, 0.5101], ["O", 0.2736, 0.1726, 0.2141], ["Ta", 0.2835, 0.2592, 0.3392], ["N", 0.4872, 0.7159, 0.2007], ["O", 0.3942, 0.9421, 0.2164], ["Ba", 0.499, 0.2027, 0.727], ["N", 0.1175, 0.2887, 0.0242], ["Ba", 0.5716, 0.2755, 0.3746], ["O", 0.3252, 0.6948, 0.8932], ["O", 0.1727, 0.5701, 0.0128], ["Ta", 0.564, 0.5862, 0.1567], ["Ta", 0.1783, 0.1795, 0.9313], ["O", 0.336, 0.0979, 0.6446], ["Ta", 0.312, 0.525, 0.5729], ["Ta", 0.7545, 0.1097, 0.2248], ["O", 0.9077, 0.7696, 0.0518], ["Ba", 0.9731, 0.9611, 0.9507], ["O", 0.8309, 0.0896, 0.8354], ["Ba", 0.1604, 0.787, 0.4741], ["O", 0.834, 0.0479, 0.3492], ["O", 0.3856, 0.3678, 0.3223], ["Ta", 0.7463, 0.1648, 0.9443], ["Ta", 0.0367, 0.7643, 0.7346], ["O", 0.5575, 0.4841, 0.8284], ["Ta", 0.7808, 0.7776, 0.1245], ["N", 0.8046, 0.8546, 0.4804], ["O", 0.2028, 0.054, 0.0116], ["O", 0.8428, 0.2863, 0.9006], ["O", 0.996, 0.629, 0.7954], ["O", 0.0135, 0.8969, 0.3437], ["O", 0.9917, 0.7257, 0.5918], ["N", 0.452, 0.8965, 0.9877], ["N", 0.697, 0.8447, 0.0057], ["O", 0.1928, 0.4883, 0.6575], ["N", 0.6475, 0.1603, 0.5791], ["Ta", 0.0692, 0.2941, 0.1726], ["Ba", 0.5961, 0.5226, 0.602], ["O", 0.4016, 0.6237, 0.6442], ["O", 0.4631, 0.5145, 0.0702], ["Ta", 0.4008, 0.8259, 0.1215], ["O", 0.773, 0.6414, 0.6431], ["O", 0.1844, 0.2492, 0.4576], ["O", 0.958, 0.3939, 0.1641], ["O", 0.7614, 0.2517, 0.2681], ["O", 0.6601, 0.6641, 0.4494], ["O", 0.1765, 0.805, 0.6813], ["N", 0.2503, 0.78, 0.1157], ["Ba", 0.1718, 0.9859, 0.2143], ["O", 0.7358, 0.3716, 0.483], ["O", 0.0102, 0.3558, 0.7677], ["O", 0.8313, 0.7423, 0.2789], ["O", 0.7089, 0.6334, 0.1123], ["O", 0.7694, 0.9199, 0.2054], ["O", 0.1938, 0.0017, 0.4506], ["O", 0.6049, 0.8632, 0.7827], ["O", 0.6332, 0.2846, 0.9572], ["O", 0.1731, 0.3652, 0.2637], ["Ba", 0.9738, 0.5078, 0.6224], ["Ba", 0.7783, 0.7033, 0.8436], ["O", 0.3973, 0.3977, 0.5791], ["O", 0.1031, 0.7982, 0.8992], ["N", 0.8982, 0.1975, 0.6296], ["Ba", 0.9859, 0.4683, 0.9543], ["O", 0.0304, 0.1604, 0.234], ["Ba", 0.0129, 0.1197, 0.4447], ["Ba", 0.2022, 0.2707, 0.663], ["Ta", 0.863, 0.8868, 0.3405], ["Ba", 0.4412, 0.1168, 0.0948], ["N", 0.0699, 0.1411, 0.821], ["O", 0.3052, 0.2409, 0.866], ["O", 0.3915, 0.1526, 0.4061], ["O", 0.2648, 0.587, 0.4407], ["Ba", 0.3816, 0.8237, 0.7221], ["O", 0.8901, 0.5866, 0.4427], ["O", 0.6044, 0.094, 0.2355], ["Ta", 0.2044, 0.7145, 0.979], ["Ta", 0.3341, 0.0382, 0.5027], ["O", 0.9236, 0.8635, 0.77]]}, "structure_after_r2scan": {"lattice_angstrom": [[11.951, 0.166, 0.028], [0.166, 12.278, 0.313], [0.028, 0.313, 12.533]], "sites_fractional": [["Ba", 0.7643, 0.9796, 0.6516], ["Ta", 0.7616, 0.2705, 0.596], ["Ta", 0.7911, 0.6939, 0.5002], ["Ba", 0.5518, 0.8526, 0.372], ["O", 0.6082, 0.49, 0.2674], ["Ba", 0.3661, 0.4847, 0.9004], ["Ta", 0.5995, 0.925, 0.9255], ["Ta", 0.6886, 0.4067, 0.8552], ["O", 0.7865, 0.5071, 0.9017], ["Ba", 0.825, 0.4685, 0.2963], ["N", 0.7965, 0.1173, 0.07], ["O", 0.5963, 0.0826, 0.9169], ["Ba", 0.2847, 0.5423, 0.2339], ["Ta", 0.9359, 0.2185, 0.7859], ["N", 0.7158, 0.3546, 0.7155], ["N", 0.4037, 0.9039, 0.5115], ["O", 0.258, 0.1791, 0.2173], ["Ta", 0.2811, 0.2586, 0.3395], ["N", 0.4867, 0.7101, 0.2097], ["O", 0.3877, 0.9342, 0.2176], ["Ba", 0.4917, 0.2026, 0.7223], ["N", 0.1308, 0.2875, 0.0239], ["Ba", 0.5777, 0.2755, 0.3757], ["O", 0.3292, 0.6936, 0.8952], ["O", 0.1774, 0.5687, 0.0166], ["Ta", 0.5721, 0.5882, 0.1591], ["Ta", 0.1834, 0.1792, 0.9315], ["O", 0.3336, 0.0929, 0.6393], ["Ta", 0.3091, 0.5195, 0.5702], ["Ta", 0.7563, 0.1145, 0.222], ["O", 0.9287, 0.7734, 0.0797], ["Ba", 0.9586, 0.9523, 0.9461], ["O", 0.8181, 0.0946, 0.8357], ["Ba", 0.1635, 0.7867, 0.4804], ["O", 0.8326, 0.0444, 0.3464], ["O", 0.3851, 0.3657, 0.3212], ["Ta", 0.7353, 0.169, 0.9438], ["Ta", 0.0339, 0.7641, 0.7347], ["O", 0.5656, 0.4955, 0.8178], ["Ta", 0.7879, 0.7851, 0.1264], ["N", 0.7955, 0.8549, 0.4765], ["O", 0.2303, 0.0605, 0.017], ["O", 0.8366, 0.2874, 0.9005], ["O", 0.9946, 0.6288, 0.7989], ["O", 0.0129, 0.8846, 0.3423], ["O", 0.9885, 0.7289, 0.5971], ["N", 0.467, 0.8891, 0.0002], ["N", 0.7259, 0.859, 0.9941], ["O", 0.1827, 0.4819, 0.646], ["N", 0.6528, 0.1673, 0.5833], ["Ta", 0.0802, 0.2863, 0.1703], ["Ba", 0.5924, 0.52, 0.5994], ["O", 0.3903, 0.6172, 0.6435], ["O", 0.473, 0.5221, 0.0724], ["Ta", 0.4004, 0.8208, 0.1266], ["O", 0.7653, 0.645, 0.642], ["O", 0.1844, 0.2446, 0.4582], ["O", 0.9648, 0.3868, 0.1549], ["O", 0.7668, 0.2533, 0.2644], ["O", 0.6491, 0.6679, 0.4531], ["O", 0.1759, 0.806, 0.6828], ["N", 0.2489, 0.7766, 0.1108], ["Ba", 0.1651, 0.9843, 0.2136], ["O", 0.7472, 0.3702, 0.4781], ["O", 0.0086, 0.3511, 0.7723], ["O", 0.8154, 0.7442, 0.2844], ["O", 0.7132, 0.645, 0.1064], ["O", 0.7726, 0.9263, 0.2008], ["O", 0.1865, 0.0014, 0.4516], ["O", 0.6032, 0.8737, 0.7879], ["O", 0.6222, 0.293, 0.9468], ["O", 0.1662, 0.3666, 0.2674], ["Ba", 0.963, 0.5107, 0.6351], ["Ba", 0.7677, 0.7017, 0.8391], ["O", 0.4001, 0.3921, 0.5811], ["O", 0.1002, 0.7957, 0.8953], ["N", 0.9084, 0.1951, 0.634], ["Ba", 0.9933, 0.463, 0.953], ["O", 0.0233, 0.1572, 0.2304], ["Ba", 0.0061, 0.1217, 0.4402], ["Ba", 0.1911, 0.2653, 0.6596], ["Ta", 0.8588, 0.8848, 0.3388], ["Ba", 0.4371, 0.1116, 0.1005], ["N", 0.0641, 0.1345, 0.8374], ["O", 0.3024, 0.2432, 0.853], ["O", 0.3918, 0.1449, 0.3996], ["O", 0.2692, 0.5854, 0.4374], ["Ba", 0.3849, 0.8185, 0.7199], ["O", 0.888, 0.5876, 0.4494], ["O", 0.6038, 0.1023, 0.2376], ["Ta", 0.205, 0.7133, 0.9787], ["Ta", 0.3291, 0.037, 0.5019], ["O", 0.9161, 0.8632, 0.7673]]}, "run_times": ["r²SCAN and HSE06 on the channel's crystal in our DFT code (8 atoms): 8 s on 16 vCPUs (Intel Xeon).", "melt, quench and vibrations of the glass with PET-MAD, 6 runs (93 atoms): 773 to 3,819 s each on 4 vCPUs (AMD EPYC, Intel Xeon).", "r²SCAN relaxation of the glass in our DFT code, 6 runs (93 atoms): 289 to 1,192 s each on 16 vCPUs (Intel Xeon).", "levels of the glass in our DFT code, once with HSE06 and twice with dielectric-dependent PBE0, 6 runs (93 atoms): 392 to 737 s each on 16 vCPUs (Intel Xeon).", "melt and quench of the insulator on the channel with PET-MAD, 10 runs (267 atoms): 1,171 to 1,638 s each on 16 vCPUs (AMD EPYC).", "r²SCAN relaxation of the stack in our DFT code, 10 runs (363 atoms): 217 to 881 s each on 16 vCPUs (Intel Xeon)."]}